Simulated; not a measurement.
{"formula": "Ba3CaSi2", "space_group": "Ibam", "property": "point defect", "of": {"defect": "interstitial Ca"}, "method": {"name": "HSE06 supercell at one k-point, with the atoms held where r²SCAN left them after a search in PBEsol, and corrected for its size", "program": "VASP 6.6.1, with our DFT code for the band gap and the permittivities, and pydefect 0.10.1 for the correction"}, "notes": ["Only its likeliest places were calculated, so a lower one may have been missed. Only the nearest neighbours are listed, so longer bonds may be left out.", "A shallow level's depth isn't the hybrid's own, since the model takes its mass and permittivity from the study in r²SCAN."], "caution": "Some of these results are doubtful; see the notes after them.", "structure": {"cell": {"a": 7.693, "b": 16.066, "c": 7.276}, "sites": [["Ba", "4a", 0, 0, 0.25], ["Ba", "8j", 0.204, 0.313, 0], ["Ca", "4b", 0.5, 0, 0.25], ["Si", "8j", 0.2225, 0.6131, 0]], "relaxed_in": "r²SCAN", "starting_structure": "a calculated one from the Alexandria database"}, "values": {"host_band_gap_eV": 0.34, "stable_charges": [2, 1, 0], "further_charges_may_be_stable": true, "transition_levels": [{"charges": "+2/+1", "above_valence_band_eV": 0.34, "below_conduction_band_eV": 0.0, "kind": "shallow donor"}, {"charges": "+1/0", "above_valence_band_eV": 0.34, "below_conduction_band_eV": 0.0, "kind": "shallow donor"}]}, "ground_state": {"method": "r²SCAN", "program": "our DFT code", "energy_above_hull_meV_per_atom": 44, "magnetic_order": "none"}, "notes_on_the_results": {"notes": ["Charges from +2 to 0 were calculated, in a supercell of 48 atoms whose images lie 10.6 Å apart. There, at one mean-value k-point, away from Γ, VASP relaxed six defect structures with PBEsol, and then, with r²SCAN, the best at each charge that the defect held. A relaxation stops, often at its first step in the second functional, once it is predicted to gain under 4 meV more in the first or 8 meV in the second, and that gain is counted. One that runs out of steps may have up to 50 meV left. The size correction (after Kumagai and Oba) uses a static permittivity of 21 to 63 by axis, from our DFT code's perturbation theory with r²SCAN. That functional gives this crystal a direct gap of only 0.15 eV, so the permittivity is a rough one, from a coarse k-mesh that avoids the points of high symmetry.", "VASP then ran HSE06 on two of the defect's structures and on the perfect cell, with the atoms held. Those are the states that were stable in r²SCAN or might become so, and the hybrid hasn't tested any other charge. The valence-band top is the perfect cell's highest level, moved by r²SCAN's step from its k-point to the true top, and the gap of 0.3 eV is HSE06's by our DFT code.", "As the Fermi level rises through the gap, the defect's charge goes from +2 to +1, then 0. (+2/+1) is shallow: no deeper state of its electron was found, and a hydrogen-like model with a calculated band mass of 0.19 free-electron masses binds it by under 0.01 eV. (+1/0) is shallow: no deeper state of its electron was found, and a hydrogen-like model with a calculated band mass of 0.19 free-electron masses binds it by under 0.01 eV. No negative state was found to be stable in the gap.", "Counting from the valence-band top, the study from r²SCAN's energies, in the same gap, has (+2/+1) shallow, under 0.01 eV from the conduction-band bottom by a hydrogen-like model; (+1/0) shallow, under 0.01 eV from the conduction-band bottom by a hydrogen-like model.", "At a charge of +2, it has 4 Si at 3.18 to 3.28 Å and 4 Ba at 3.33 to 3.37 Å.", "No run was made at a negative charge, since the search stops where PBEsol shows no level of the defect's own for more electrons, so such a state isn't ruled out.", "The remaining notes are on the crystal's structure and ground state.", "In r²SCAN, a gap as narrow as this crystal's is often half the real one, or less."], "on_the_method": {"known_error": "This sort of defect wasn't checked systematically, but donors' levels deeper than 0.1 eV were 0.3 eV from measured ones on average, and anion vacancies' 0.5 eV."}}, "run_times": {"this_property": ["Our DFT code, r²SCAN single point, 2 runs (12 atoms): 5 s (24 k-points) and 9 s (96 k-points) on 4 vCPUs (AMD EPYC).", "Our DFT code, HSE06 single point with band energies, 3 runs (12 atoms, 32 k-points): from 2.4 min to 3.3 min (both of those: bands at 4 k-points) on 16 vCPUs, summing to 8.3 min.", "Our DFT code, r²SCAN single point with band energies (12 atoms, 48 k-points, bands at 4 k-points): 17 s on 4 vCPUs (Intel Xeon).", "Our DFT code, r²SCAN DFPT permittivity and Born charges with their ground state (12 atoms, 16 k-points): 2.3 min on 16 vCPUs (AMD EPYC).", "Our DFT code, r²SCAN DFPT Γ-point phonons with their ground state (12 atoms, 16 k-points): 9.3 min on 16 vCPUs (Intel Xeon).", "pydefect, finite-size charge corrections, 8 runs: 2 to 3 s each on 4 vCPUs (AMD EPYC), summing to 20 s.", "Its runs, timed or not, include those on the perfect crystal, and the semilocal search for the defect's structures."]}}